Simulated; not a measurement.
{"formula": "LaMg2NbN4", "space_group": "Pmn2_1", "property": "point defect", "of": {"defect": "O on N's site", "site": ["N", "4b", 0.2162, 0.6608, 0.6055]}, "method": {"name": "r²SCAN supercell at one k-point, searched from several starting structures in PBEsol, corrected for its size, and set against HSE06's band edges", "program": "VASP 6.6.1, with our DFT code for the band edges and the permittivity, and pydefect 0.10.1 for the correction"}, "notes": ["The remaining notes are on the crystal's structure and ground state.", "The gap in r²SCAN is typically 20 to 30% too narrow, by our tests."], "caution": "Some of these results are doubtful; see the notes after them.", "structure": {"cell": {"a": 7.4, "b": 5.938, "c": 5.465}, "sites": [["La", "2a", 0, 0.1776, 0], ["Mg", "4b", 0.2493, 0.3316, 0.4846], ["Nb", "2a", 0, 0.8056, 0.4797], ["N", "2a", 0, 0.1352, 0.5322], ["N", "2a", 0, 0.786, 0.1245], ["N", "4b", 0.2162, 0.6608, 0.6055]], "relaxed_in": "r²SCAN", "starting_structure": "a calculated one from the Alexandria database"}, "values": {"host_band_gap_eV": 3.5, "stable_charges": [1, 0], "further_charges_may_be_stable": true, "transition_levels": [{"charges": "+1/0", "above_valence_band_eV": 2.97, "below_conduction_band_eV": 0.54, "kind": "electron localised at the defect"}], "formation_energy_with_fermi_level_at_valence_band_top_eV": {"+1": -1.45, "0": 1.52, "-1": 5.16}, "formation_energy_with_fermi_level_in_mid_gap_eV": 0.31, "growth_for_these_energies": {"favours_the_defect": "most", "chemical_potentials_from_elements_at_0_K_eV": {"O": -5.64, "N": -1.9}, "in_equilibrium_with": ["the phases into which the crystal would decompose, in its place", "solid Mg₂NbN₃ from the Materials Project", "solid MgO from the Materials Project", "solid MgNb₂N₃ from our own calculations"]}, "unpaired_electrons": {"+1": 0, "0": 1}, "capture_of_a_carrier": {"charge_before": 0, "captures": "hole", "zero_phonon_line_eV": 2.97, "relaxation_energy_eV": 0.79, "mean_phonon_energy_meV": 57, "huang_rhys_factor": 13.9, "classical_barrier_to_nonradiative_capture_eV": 1.51, "emission_peak_if_radiative_eV": 2.18, "emission_width_at_300_K_eV": 0.56}}, "ground_state": {"method": "r²SCAN", "program": "our DFT code", "energy_above_hull_meV_per_atom": 10, "magnetic_order": "none"}, "notes_on_the_results": {"notes": ["Charges from +1 to −1 were calculated, in a supercell of 64 atoms whose images lie 10.9 Å apart. There, at one mean-value k-point, away from Γ, VASP relaxed 13 defect structures with PBEsol, and then, with r²SCAN, the best at each charge that the defect held. A relaxation stops, often at its first step in the second functional, once it is predicted to gain under 4 meV more in the first or 8 meV in the second, and that gain is counted. One that runs out of steps may have up to 50 meV left. The size correction (after Kumagai and Oba) uses a static permittivity of 11.6 to 15.5 by axis. Of three sites it is on the one that is lowest at a charge of +1, by 0.21 and 0.33 eV in PBEsol. Its other charges were started only there, and on another site its levels may differ.", "Aligned by the mean electrostatic potential, HSE06's valence-band top lies 0.52 eV below r²SCAN's, and its conduction-band bottom 0.13 eV above r²SCAN's, whose gap is 2.85 eV with the supercell's settings. Unless it is said below, a deep level stays put while those edges move, so its depth changes by that edge's shift.", "At the level (+1/0) the electron is localised on a single Nb (one with 3 N and 1 O neighbours). Its energy is taken from the orbital that it fills, in the distorted cell with that orbital empty, since r²SCAN would spread it out, and moves with the conduction-band bottom from r²SCAN to HSE06. It isn't known whether the defect can turn negative, since no starting structure put a second electron into the first one's distortion.", "At a charge of +1, it has 1 Nb at 2.02 Å, 2 Mg at 2.06 Å and 1 La at 2.43 Å, where N had 1 Nb at 1.94 Å, 2 Mg at 2.08 Å and 1 La at 2.38 Å. At a charge of 0 the defect has the localised electron. 52% of its orbital is on one Nb, with 10% on one N, 14% in all on two La and 6% on one O nearby. The Nb's 3 bonds to N, of 1.92 to 1.96 Å, change by between −0.01 and +0.09 Å, and its bond to O, of 2.02 Å, lengthens by 0.12 Å.", "These energies put the crystal 10 meV per atom above its competing phases of other formulas, which is within the functional's error, so it is taken as level with them, which narrows the chemical potentials' range or fixes them.", "At a charge of 0 the defect can capture a hole from the valence-band top, which frees 2.97 eV. The atoms then move, by 3.3 amu^½ Å in mass-weighted distance, and give 0.79 eV to phonons, so the emission peaks at 2.18 eV. Of that relaxation, 0.19 eV is the correction for the cell's size, mostly for the ions' polarisation beyond it. The motion and its forces are only those within the cell. By the forces that set off that motion, the phonons' mean energy is 57 meV, and so the Huang–Rhys factor is 14. That makes the band 0.50 eV wide at half its height in the cold, and 0.56 eV at 300 K. The two states' parabolas cross 1.5 eV up, which is the classical barrier to capture without light. Any error in HSE06's gap passes into these energies. Stiff modes rule the phonons' mean energy, so the Huang–Rhys factor is a lower bound. In our tests in GaN, this method's emission peaks were 0.15 to 0.9 eV too low.", "Much of the conduction-band bottom lies on La, whose 4f levels r²SCAN misplaces, so the defect's levels are less sure than usual.", "N₂ and O₂ are taken as no richer than at 1000 K and 1 bar, and all else is at 0 K. With the Fermi level less than 1.45 eV above the valence-band top its energy is below zero, so it would form until it had pushed the Fermi level back.", "Only the nearest neighbours are listed, so longer bonds may be left out. HSE06 often makes so wide a gap too narrow, by a few tenths of an eV or, in the widest, by over 2 eV, so levels may lie further from one edge or both than is given, and one just inside the true gap may be missed. The edges' error also passes into the formation energies of charged states, and of those with a shallow or localised carrier."], "on_the_method": {"known_error": "Twenty donors' levels were 0.15 eV from measured ones on average, but the seven deeper than 0.1 eV were 0.4 off and the worst 1.4; formation energies were 0.5 eV off for Schottky and Frenkel pairs, nearly all in halides, and a like calculation of neutral oxygen vacancies was 0.8 eV off."}}, "run_times": {"this_property": ["Our DFT code, r²SCAN single point (16 atoms, 36 k-points): 10 s on 4 vCPUs (AMD EPYC).", "Our DFT code, HSE06 single point with band energies (16 atoms, 54 k-points, bands at 2 k-points): 1.7 min on 16 vCPUs (Intel Xeon).", "Our DFT code, r²SCAN single point with band energies (16 atoms, 72 k-points, bands at 4 k-points): 28 s on 4 vCPUs (Intel Xeon).", "Our DFT code, r²SCAN DFPT Γ-point phonons, permittivity and Born charges with their ground state (16 atoms, 36 k-points, further k-points of its own for the field's response): 41 s on 16 vCPUs (Intel Xeon).", "pydefect, finite-size charge corrections, 16 runs: 2 to 4 s each on 4 vCPUs, summing to 47 s.", "Its runs, timed or not, include those on the perfect crystal, and any on an element, but not those behind its hull of competing phases."]}}